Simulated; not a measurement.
{"formula": "Pd5AgP", "space_group": "P4/mmm", "property": "surface energy and work function", "of": {"face": "(0 0 1)", "terminations": ["PdAg, with 2 Pd at 2.07 Å beneath it as cut", "2 Pd, with P at 1.39 Å beneath it as cut"]}, "method": {"name": "r²SCAN on a slab", "program": "dft", "known_error": "In our r²SCAN tests, work functions were 0.2 eV too low on average and up to 0.7 (37 faces of 16 crystals), and five elements' mean surface energies within 21% of measurement; compounds' are untested."}, "notes": ["The surface stress is rough: in our test on one face of a metal, it went from 0.8 to 1.9 N/m with the mesh and the thickness.", "The cut breaks 25.9 Pd–Ag (2.85 Å) and 25.9 Pd–Pd (2.85 Å) bonds per nm², for the two new faces together.", "The slab's two sides differ, so its energy and stress are their means, and any pair of numbers is in the order of the terminations.", "The slab is bare and stoichiometric. A learned potential (PET-OMat) chose its cut and starting positions, from which r²SCAN relaxed it, with its middle held. A reconstruction may have been missed, and no other thickness was tried."], "values": {"mean_surface_energy_J_per_m2": 1.34, "work_function_eV": [4.64, 5.0], "mean_tensile_surface_stress_averaged_over_directions_N_per_m": 1.7, "outer_atoms_move_out_from_slab_middle_A": [{"Pd": -0.08, "Ag": -0.01}, {"Pd": -0.12}]}, "structure": {"cell": {"a": 3.931, "c": 6.917}, "sites": [["Pd", "1a", 0, 0, 0], ["Pd", "4i", 0, 0.5, 0.2992], ["Ag", "1c", 0.5, 0.5, 0], ["P", "1b", 0, 0, 0.5]], "relaxed_in": "r²SCAN", "starting_structure": "a calculated one from the Materials Project", "slab": {"atoms": 28, "thickness_A": 13.8, "surface_cell": {"a": 5.56, "b": 5.56, "gamma": 90.0}}}, "ground_state": {"method": "r²SCAN", "program": "dft", "energy_above_hull_meV_per_atom": 6, "magnetic_order": "none"}, "notes_on_the_results": {"notes": ["Relaxing doubles the face's cell."]}, "run_times": {"this_property": ["The learned potential PET-OMat, first guess at the structure, which DFT may not use (7 atoms): 7 s on 4 vCPUs (AMD EPYC).", "The learned potential PET-OMat, screening and relaxations of candidate slabs, 4 runs (at most 112 atoms): from 30 s (1 face) to 5.0 min (13 faces) on 16 vCPUs, summing to 6.7 min.", "r²SCAN relaxation in a fixed cell, 5 runs (cell with vacuum): from 69 s (28 atoms, 49 k-points, 4 steps) to 98 s (56 atoms, 30 k-points, 4 steps) on 16 vCPUs (AMD EPYC), summing to 6.6 min.", "r²SCAN single point, 8 runs: from 19 s (14 atoms, 10×10×10 k-mesh) to 1.8 min (56 atoms, 56 k-points, cell with vacuum) on 16 vCPUs (AMD EPYC), summing to 8.8 min.", "r²SCAN single point, 2 runs (7 atoms): 40 s (1,904 k-points) and 55 s (1,862 k-points) on 4 vCPUs (AMD EPYC).", "Together these used 6.0 vCPU-hours.", "These runs were for 5 cuts of its faces together."]}}